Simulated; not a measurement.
{"formula": "Ca2RhTaO6", "space_group": "P2_1/c", "property": "refractive index and optical absorption", "method": {"name": "r²SCAN by independent particles, moved to HSE06's gap, without excitons, local fields, phonons or spin–orbit coupling", "program": "dft", "known_error": "In our tests on 54 crystals with direct gaps over 1.2 eV, it missed the refractive index measured below the gap by 3% on average, while Abbe numbers were about a quarter too high, and absorption near the edge was often only half the measured."}, "notes": ["If this gap lies between the filled and the empty d levels of Rh, excitations within that shell can absorb light far below it.", "The onsets share the error of HSE06's gap. In our tests on 13 compounds of Ru, Rh or Os without moments, to which it gave under 2.3 eV, HSE06's gap was always wider than the measured one, by 0.35 eV on average.", "The remaining notes are on the crystal's structure and ground state.", "In our tests on compounds of Rh, Ir, Pd, Pt or Au with oxygen or a halogen, the gap in r²SCAN was typically 30 to 50% narrower than HSE06's, which may itself be too wide."], "structure": {"cell": {"a": 5.423, "b": 5.577, "c": 9.406, "beta": 124.59}, "sites": [["Ca", "4e", 0.2341, 0.0529, 0.7475], ["Rh", "2a", 0, 0, 0], ["Ta", "2d", 0.5, 0, 0.5], ["O", "4e", 0.1602, 0.1994, 0.4549], ["O", "4e", 0.2525, 0.7098, 0.45], ["O", "4e", 0.3466, 0.0283, 0.2535]], "relaxed_in": "r²SCAN", "starting_structure": "a calculated one from the Alexandria database"}, "values": {"refractive_index_at_long_wavelengths": 2.24, "electronic_permittivity": 5.01, "refractive_index_at_589_nm": 2.32, "refractive_index_at_589_nm_by_polarisation": {"at 18° from c": 2.3, "at 52° from a": 2.32, "along b": 2.34}, "birefringence_at_long_wavelengths": 0.031, "birefringence_at_589_nm": 0.041, "abbe_number": 18, "onset_of_direct_absorption_at_1_per_μm_eV": 3.17, "onset_above_band_gap_eV": 0.21, "onset_of_direct_absorption_at_10_per_μm_eV": 3.84, "direct_absorption_at_589_nm_per_μm": 0, "efficiency_of_an_ideal_solar_cell_0.5_μm_thick_by_direct_absorption_percent": 2.9}, "ground_state": {"method": "r²SCAN", "program": "dft", "energy_above_hull_meV_per_atom": 2, "magnetic_order": "none"}, "notes_on_the_results": {"notes": ["Every transition is moved up by 1.40 eV, which makes the least direct gap 2.98 eV, as in HSE06. That is also its band gap, to within 0.02 eV.", "The transition across r²SCAN's least direct gap, at Γ, is forbidden or nearly so: its Kane energy 2|p|²/m is under 0.01 eV. The first transition at that point whose mean Kane energy is 1 eV or more lies 1.94 eV higher.", "The polarisations' onsets lie close together: their spread, from where one reaches 1 per μm to where all do, is 0.03 eV.", "Up to 10 eV, the mean ε₂, smoothed, has peaks of 2.3 at 4.2 eV, 7.6 at 5.5 eV and 8.2 at 7.7 eV.", "Sunlight (AM1.5G) offers 2.0 mA/cm² above the band gap of 2.97 eV, of which a film 500 nm thick on a mirror, with no reflection at its front, absorbs 1.2. With only the radiative loss of a perfect absorber with that gap, a film's efficiency would be 2.9%."]}, "run_times": {"this_property": ["HSE06 single point with band energies (20 atoms, 40 k-points, bands at 7 k-points): 41 s on 16 vCPUs (AMD EPYC).", "r²SCAN single point with independent-particle optics, 2 runs (20 atoms, 72 k-points): 28 s (1 k-point for the optics, 68 empty bands) and 15 min (94 empty bands) on 4 vCPUs (AMD EPYC).", "Together these used 73 vCPU-minutes."]}}